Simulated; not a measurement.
{"formula": "Gd2AgSi3", "space_group": "Imm2", "property": "electric field gradients and quadrupole couplings", "method": {"name": "r²SCAN", "program": "dft", "known_error": "In our tests on 74 crystals, none a known magnet or with a U, 83 quadrupole couplings lay typically 10% from the measured ones, but small ones can be far off, and in four salts with nearly degenerate d orbitals Fe's Mössbauer splittings were mostly 1.6 to 3 times too large."}, "notes": ["The gradients are for atoms at rest. Vzz is the tensor's principal value of largest size. A coupling is the size of eQVzz/h, for the isotope's tabulated quadrupole moment Q (Stone, IAEA, INDC(NDS)-0833, 2021). A site's number counts its element's sites in the structure's order.", "Spin–orbit coupling is left out, which can move the gradients at and beside Gd. In our tests it moved some heavy elements' by next to nothing, and Bi's in Bi₂Se₃ by over half.", "The gradient at Gd1 and Gd2 is less sure than the known error says: in our tests on three metals, Gd's was 0.4 to 1.6 times the measured one.", "The gradients are those of the magnetic state, whose order, uneven filling of the orbitals or slight distortion can give a site a gradient or an asymmetry that the structure's symmetry forbids. Where it makes a site's atoms differ, the largest is given. An NQR line leaves out the hyperfine field of that order, which would split it.", "The remaining notes are on the crystal's structure and ground state.", "r²SCAN can choose the wrong magnetic order in a metal."], "caution": "Some of these results are doubtful; see the notes after them.", "values": {"sites": {"Gd1": {"Vzz_1e21_V_per_m2": 3.08, "asymmetry": 0.04, "Vzz_axis": "along c", "isotope": "155Gd", "quadrupole_coupling_size_MHz": 94.5, "highest_NQR_line_MHz": 47.2}, "Gd2": {"Vzz_1e21_V_per_m2": 1.96, "asymmetry": 0.4, "Vzz_axis": "along b", "isotope": "155Gd", "quadrupole_coupling_size_MHz": 60.1, "highest_NQR_line_MHz": 30.8}, "Ag": {"Vzz_1e21_V_per_m2": 8.04, "asymmetry": 0.31}, "Si1": {"Vzz_1e21_V_per_m2": 2.02, "asymmetry": 0.16}, "Si2": {"Vzz_1e21_V_per_m2": 2.02, "asymmetry": 0.28}, "Si3": {"Vzz_1e21_V_per_m2": 1.58, "asymmetry": 0.89}}}, "structure": {"cell": {"a": 4, "b": 4.237, "c": 14.332}, "sites": [["Gd", "2a", 0, 0, 0], ["Gd", "2b", 0, 0.5, 0.2672], ["Ag", "2a", 0, 0, 0.5953], ["Si", "2a", 0, 0, 0.4264], ["Si", "2b", 0, 0.5, 0.678], ["Si", "2b", 0, 0.5, 0.8391]], "relaxed_in": "r²SCAN", "starting_structure": "a calculated one, made by putting other elements into a structure from the Materials Project or the Crystallography Open Database and relaxing it with the learned potential PET-OMat"}, "ground_state": {"method": "r²SCAN", "program": "dft", "energy_above_hull_meV_per_atom": 0, "magnetic_order": "antiferromagnetic"}, "notes_on_the_results": {"notes": ["At Ag, Si1, Si2 and Si3, a coarser mesh of k-points may change the gradient by up to a quarter, or by 0.04 × 10²¹ V/m² where it is small.", "Where the asymmetry is near 1, Vzz's sign and axis say little."]}, "run_times": {"this_property": ["r²SCAN single point with electric field gradients, 2 runs (12 atoms, spin-polarised): 16 s (396 k-points) and 71 s (792 k-points) on 16 vCPUs."]}}